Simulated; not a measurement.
{"formula": "Tl2TcI2Br4", "space_group": "C2/m", "property": "electric field gradients and quadrupole couplings", "method": {"name": "r²SCAN+rVV10", "program": "dft", "known_error": "In our tests on 74 crystals, none a known magnet or with a U, 83 quadrupole couplings lay typically 10% from the measured ones, but small ones can be far off, and in four salts with nearly degenerate d orbitals Fe's Mössbauer splittings were mostly 1.6 to 3 times too large."}, "notes": ["The gradients are for atoms at rest. Vzz is the tensor's principal value of largest size. A coupling is the size of eQVzz/h, for the isotope's tabulated quadrupole moment Q (Stone, IAEA, INDC(NDS)-0833, 2021). A site's number counts its element's sites in the structure's order.", "Spin–orbit coupling is left out, which can move the gradients at and beside Tl and I. In our tests it moved some heavy elements' by next to nothing, and Bi's in Bi₂Se₃ by over half.", "We haven't compared a gradient at Tl with measurement, so the known error doesn't cover it.", "The gradients are those of the magnetic state, whose order, uneven filling of the orbitals or slight distortion can give a site a gradient or an asymmetry that the structure's symmetry forbids. Where it makes a site's atoms differ, the largest is given. An NQR line leaves out the hyperfine field of that order, which would split it.", "The remaining notes are on the crystal's structure and ground state.", "The crystal's structure is within 0.1 Å of space group I4/m.", "Without a U, the gap in r²SCAN+rVV10 of a compound with moments on an open d shell can be several times too narrow.", "r²SCAN+rVV10 can choose the wrong magnetic order, or give one to a crystal that really has none."], "structure": {"cell": {"a": 10.178, "b": 11.17, "c": 7.188, "beta": 135.09}, "sites": [["Tl", "4h", 0, 0.2496, 0.5], ["Tc", "2a", 0, 0, 0], ["I", "4g", 0, 0.2452, 0], ["Br", "4i", 0.1898, 0, 0.4838], ["Br", "4i", 0.2935, 0, 0.1046]], "relaxed_in": "r²SCAN+rVV10", "starting_structure": "a calculated one from the Alexandria database"}, "values": {"sites": {"Tl": {"Vzz_1e21_V_per_m2": 1.02, "asymmetry": 0.15}, "Tc": {"Vzz_1e21_V_per_m2": 3.2, "asymmetry": 0.02, "isotope": "99Tc", "quadrupole_coupling_size_MHz": 9.99, "highest_NQR_line_MHz": 1.67}, "I": {"Vzz_1e21_V_per_m2": 38.6, "asymmetry": 0.0, "isotope": "127I", "quadrupole_coupling_size_MHz": 642, "highest_NQR_line_MHz": 193}, "Br1": {"Vzz_1e21_V_per_m2": 29.0, "asymmetry": 0.21, "Vzz_axis": "towards a neighbouring Tc", "isotope": "79Br", "quadrupole_coupling_size_MHz": 217, "highest_NQR_line_MHz": 109}, "Br2": {"Vzz_1e21_V_per_m2": 29.0, "asymmetry": 0.22, "Vzz_axis": "towards a neighbouring Tc", "isotope": "79Br", "quadrupole_coupling_size_MHz": 216, "highest_NQR_line_MHz": 109}}}, "ground_state": {"method": "r²SCAN+rVV10", "program": "dft", "energy_above_hull_meV_per_atom": 0, "magnetic_order": "antiferromagnetic"}, "notes_on_the_results": {"notes": ["By Löwdin's projections, Br1's p orbital along the axis of Vzz holds 1.62 electrons, and the two across it 1.85 each on average; Br2's p orbital along the axis of Vzz holds 1.62 electrons, and the two across it 1.85 each on average. These counts move charge from anions to cations, so they compare only between sites with like neighbours, and to about 0.03 electron. In our tests such counts followed large changes of a gradient, but not always those of about 10%."]}, "run_times": {"this_property": ["r²SCAN+rVV10 single point with electric field gradients (18 atoms, 64 k-points, spin-polarised): 18 s on 16 vCPUs (AMD EPYC).", "r²SCAN+rVV10 single point (18 atoms, 64 k-points, spin-polarised): 57 s on 16 vCPUs (Intel Xeon).", "Together these used 20 vCPU-minutes."]}}